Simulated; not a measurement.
{"formula": "Li3SmSb2", "space_group": "P-3m1", "property": "point defect", "of": {"defect": "Zr on Sm's site"}, "method": {"name": "r²SCAN supercell at one k-point, searched from several starting structures in PBEsol, corrected for its size, and set against HSE06's band edges", "program": "VASP 6.6.1, with our DFT code for the band edges and the permittivity, and pydefect 0.10.1 for the correction", "known_error": "Twenty donors' levels were 0.15 eV from measured ones on average, but the seven deeper than 0.1 eV were 0.4 off and the worst 1.4; formation energies were 0.5 eV off for Schottky and Frenkel pairs, nearly all in halides, and a like calculation of neutral oxygen vacancies was 0.8 eV off; those tests had no host whose gap r²SCAN closes."}, "notes": ["Charges from +1 to −1 were calculated, in a supercell of 54 atoms whose images lie 10.7 Å apart. There, at one mean-value k-point, away from Γ, VASP relaxed ten defect structures with PBEsol, and then, with r²SCAN, the best at each charge that the defect held. A relaxation stops, often at its first step in the second functional, once it is predicted to gain under 4 meV more in the first or 8 meV in the second, and that gain is counted. One that runs out of steps may have up to 50 meV left. The size correction (after Kumagai and Oba) uses a static permittivity of 26 to 29 by axis, from our DFT code's perturbation theory with r²SCAN. That functional gives this crystal next to no gap, so the permittivity is a rough one, from a coarse k-mesh that avoids the points of high symmetry, and with the response to a field in HSE06.", "Only the nearest neighbours are listed, so longer bonds may be left out.", "The remaining notes are on the crystal's structure and ground state.", "Sm is calculated as trivalent, with its 4f electrons held in the core, so their moment and levels are left out. Its PAW file is pslibrary's, regenerated with an added f projector that was set by agreement with VASP.", "The ground state's values with spin–orbit coupling are our DFT code's without it, plus the changes that VASP finds in r²SCAN, since our DFT code can't add it with our PAW files that hold 4f electrons in the core."], "caution": "Some of these results are doubtful; see the notes after them.", "structure": {"cell": {"a": 4.567, "c": 7.279}, "sites": [["Li", "1a", 0, 0, 0], ["Li", "2d", "1/3", "2/3", 0.1463], ["Sm", "1b", 0, 0, 0.5], ["Sb", "2d", "1/3", "2/3", 0.7526]], "relaxed_in": "r²SCAN", "starting_structure": "a calculated one from the Materials Project"}, "values": {"stable_charges": [1, 0], "further_charges_may_be_stable": true, "transition_levels": [{"charges": "+1/0", "above_valence_band_eV": null, "below_conduction_band_eV": null}], "formation_energy_with_fermi_level_at_valence_band_top_eV": {"+1": 0.59, "0": null}, "formation_energy_with_fermi_level_in_mid_gap_eV": 0.63, "growth_for_these_energies": {"favours_the_defect": "most", "chemical_potentials_from_elements_at_0_K_eV": {"Zr": -1.34, "Sm": -2.7}, "in_equilibrium_with": ["solid Li₃Sb from the Materials Project", "solid ZrSb from the Materials Project"]}}, "ground_state": {"method": "r²SCAN", "program": "our DFT code", "energy_above_hull_meV_per_atom": 0, "magnetic_order_without_4f_moments": "none"}, "notes_on_the_results": {"notes": ["Aligned by the mean electrostatic potential, HSE06's valence-band top lies 0.13 eV below r²SCAN's, and its conduction-band bottom 0.01 eV below r²SCAN's, whose bands overlap by 0.04 eV with the supercell's settings. Since its bands meet or nearly do, r²SCAN's edges needn't be the same states as HSE06's, so whatever rests on them is rough. Spin–orbit coupling is left out, and may narrow that gap by up to a few tenths of an eV. The 4f electrons of Sm are held in the core, so any band edge, level or trapping that they would bring is left out. Unless it is said below, a deep level stays put while those edges move, so its depth changes by that edge's shift.", "The level (+1/0) isn't settled: at a charge of 0, not every starting structure settled in the search for a distortion that traps its electron. It isn't known whether the defect can turn negative.", "At a charge of +1, it has 6 Sb at 3.09 Å and 8 Li at 3.58 to 3.68 Å, where Sm had 6 Sb at 3.21 Å and 8 Li at 3.64 to 3.68 Å.", "Where Zr has a partly filled d or f shell, its levels are less sure, since r²SCAN misplaces such a shell. At a charge of −1 the extra electrons spread widely from each of the search's usual starting structures that settled in PBEsol, whose conduction band lies too low. So four distorted starting structures were relaxed again at a k-point where that band lies 0.12 eV higher. None gave a settled structure with those electrons localised in the gap. A DX centre isn't ruled out.", "These further numbers aren't settled. By r²SCAN's own states, at +1 and 0, (+1/0) lies 0.00 eV inside the conduction band.", "These numbers aren't settled, and are only for information. With the Fermi level at the valence-band top, the formation energy came out at 0.66 eV or less at a charge of 0. A bound isn't a run's energy, but that of the next charge with a weakly bound carrier added.", "The remaining notes are on the crystal's structure and ground state.", "The ground state's bands, in r²SCAN, touch or overlap only slightly, and that functional can close a real gap."]}, "run_times": {"this_property": ["Our DFT code, r²SCAN single point, 2 runs (6 atoms): 6 s (100 k-points) and 9 s (320 k-points) on 4 vCPUs (Intel Xeon).", "Our DFT code, HSE06 single point (6 atoms, 144 k-points): 17 s on 16 vCPUs (AMD EPYC).", "Our DFT code, r²SCAN single point with band energies (6 atoms, 196 k-points, bands at 4 k-points): 7 s on 4 vCPUs (Intel Xeon).", "Our DFT code, r²SCAN DFPT permittivity and Born charges with their ground state, stopped by an error (6 atoms, 75 k-points): 41 s on 16 vCPUs (Intel Xeon).", "Our DFT code, HSE06 DFPT permittivity and Born charges with their ground state (6 atoms, 75 k-points): 8.2 min on 16 vCPUs (AMD EPYC).", "Our DFT code, r²SCAN DFPT Γ-point phonons with their ground state (6 atoms, 75 k-points): 5.8 min on 4 vCPUs (Intel Xeon).", "pydefect, finite-size charge corrections, 9 runs: 2 to 3 s each on 4 vCPUs (AMD EPYC), summing to 24 s.", "Its runs, timed or not, include those on the perfect crystal, and any on an element, but not those behind its hull of competing phases."]}}